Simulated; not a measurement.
{"formula": "Cs5Nb2S4Cl9", "space_group": "Immm", "property": "point defect", "of": {"defect": "Se on Cl's site", "site": ["Cl", "8l", 0, 0.254, 0.1295]}, "method": {"name": "r²SCAN+rVV10 supercell at one k-point, searched from several starting structures in PBEsol, corrected for its size, and set against HSE06's band edges", "program": "VASP 6.6.1, with our DFT code for the band edges and the permittivity, and pydefect 0.10.1 for the correction", "known_error": "Twenty-four acceptors' levels were 0.26 eV from measured ones on average, and mostly too deep, and localised holes were up to 0.8 eV too deep; formation energies were 0.5 eV off for Schottky and Frenkel pairs, nearly all in halides, and a like calculation of neutral oxygen vacancies was 0.8 eV off."}, "notes": ["The remaining notes are on the crystal's structure and ground state.", "The gap in r²SCAN+rVV10 is typically 20 to 30% too narrow, by our tests."], "caution": "Some of these results are doubtful; see the notes after them.", "structure": {"cell": {"a": 7.167, "b": 10.336, "c": 16.25}, "sites": [["Cs", "2a", 0, 0, 0], ["Cs", "8l", 0, 0.2798, 0.3369], ["Nb", "4j", 0.5, 0, 0.4106], ["S", "8n", 0.2475, 0.4029, 0], ["Cl", "2b", 0, 0.5, 0.5], ["Cl", "8l", 0, 0.254, 0.1295], ["Cl", "8m", 0.2596, 0, 0.2962]], "relaxed_in": "r²SCAN+rVV10", "starting_structure": "a calculated one from the Materials Project"}, "values": {"host_band_gap_eV": 2.69, "stable_charges": [0, -1], "further_charges_may_be_stable": true, "transition_levels": [{"charges": "0/-1", "above_valence_band_eV": 1.51, "below_conduction_band_eV": 1.18, "kind": "hole localised at the defect"}], "formation_energy_with_fermi_level_at_valence_band_top_eV": {"0": 0.9, "-1": 2.4}, "formation_energy_with_fermi_level_in_mid_gap_eV": 0.9, "growth_for_these_energies": {"favours_the_defect": "most", "chemical_potentials_from_elements_at_0_K_eV": {"Se": 0.0, "Cl": -1.48}, "in_equilibrium_with": ["elemental Se", "solid CsCl from the Materials Project", "solid NbS₃ from the Materials Project", "solid Cs₂NbSCl₅ from Alexandria"]}, "unpaired_electrons": {"0": 1, "-1": 0}, "capture_of_a_carrier": {"charge_before": 0, "captures": "electron", "zero_phonon_line_eV": 1.18, "relaxation_energy_eV": 0.5, "mean_phonon_energy_meV": 27, "huang_rhys_factor": 18.8, "classical_barrier_to_nonradiative_capture_eV": 0.23, "emission_peak_if_radiative_eV": 0.68, "emission_width_at_300_K_eV": 0.4}}, "ground_state": {"method": "r²SCAN+rVV10", "program": "our DFT code", "energy_above_hull_meV_per_atom": 0, "magnetic_order": "none"}, "notes_on_the_results": {"notes": ["Charges from +1 to −1 were calculated, in a supercell of 60 atoms whose images lie 10.3 Å apart. There, at one mean-value k-point, away from Γ, VASP relaxed ten defect structures with PBEsol, and then, with r²SCAN+rVV10, the best at each charge that the defect held. A relaxation stops, often at its first step in the second functional, once it is predicted to gain under 4 meV more in the first or 8 meV in the second, and that gain is counted. One that runs out of steps may have up to 50 meV left. The size correction (after Kumagai and Oba) uses a static permittivity of 5.6 to 6.2 by axis. Of three sites it is on the one that is lowest at a charge of −1, by 0.28 and 0.81 eV in PBEsol. Its other charges were started only there, and on another site its levels may differ.", "Aligned by the mean electrostatic potential, HSE06's valence-band top lies 0.41 eV below r²SCAN+rVV10's, and its conduction-band bottom 0.42 eV above r²SCAN+rVV10's, whose gap is 1.86 eV with the supercell's settings. Unless it is said below, a deep level stays put while those edges move, so its depth changes by that edge's shift.", "At the level (0/−1) the hole is localised on a single Se (one with 4 Cs and 1 Nb neighbours). Its energy is taken from the orbital that it empties, in the distorted cell with that orbital filled, since r²SCAN would spread it out, and moves with the valence-band top from r²SCAN to HSE06. It isn't known whether the defect can turn positive, since no starting structure put a second hole into the first one's distortion.", "At a charge of −1, it has 1 Nb at 2.76 Å and 2 S at 2.88 Å, where Cl had 1 Nb at 2.62 Å and 2 S at 3.15 Å, and lies 0.3 Å off the site. At a charge of 0 the defect has the localised hole. 74% of its orbital is on one Se, with 6% on one Cl nearby. The Se's bond to Nb, of 2.76 Å, shortens by 0.08 Å, and its 4 bonds to Cs, of 3.38 to 3.66 Å, change by between −0.05 and +0.09 Å.", "At a charge of 0 the defect can capture an electron from the conduction-band bottom, which frees 1.18 eV. The atoms then move, by 4.5 amu^½ Å in mass-weighted distance, and give 0.50 eV to phonons, so the emission peaks at 0.68 eV. Of that relaxation, 0.21 eV is the correction for the cell's size, mostly for the ions' polarisation beyond it. The motion and its forces are only those within the cell. By the forces that set off that motion, the phonons' mean energy is 27 meV, and so the Huang–Rhys factor is 19. That makes the band 0.27 eV wide at half its height in the cold, and 0.40 eV at 300 K. The two states' parabolas cross 0.23 eV up, which is the classical barrier to capture without light. Any error in HSE06's gap passes into these energies. Stiff modes rule the phonons' mean energy, so the Huang–Rhys factor is a lower bound. The electron is taken from its band's edge, though by this method it first traps itself in this crystal, by 0.69 eV, which would lower the zero-phonon line by as much. In our tests in GaN, this method's emission peaks were 0.15 to 0.9 eV too low.", "These further numbers aren't settled. A state at a charge of +1 isn't counted, since this method can't put a further, loosely held hole on the same footing as the trapped first one. If it is counted, then by r²SCAN+rVV10's own states, at +1, 0 and −1, without the trapped one, (+1/0) lies 0.23 eV above the valence-band top.", "By this method a hole also traps itself in the perfect crystal, by 0.40 eV, so no more than the rest of its depth binds it to the defect.", "Cl₂ is taken as no richer than at 1000 K and 1 bar, and all else is at 0 K. With the Fermi level less than 0.28 eV below the conduction-band bottom its energy is below zero, so it would form until it had pushed the Fermi level back.", "Only the nearest neighbours are listed, so longer bonds may be left out. HSE06 often makes so wide a gap too narrow, by a few tenths of an eV or, in the widest, by over 2 eV, so levels may lie further from one edge or both than is given, and one just inside the true gap may be missed. The edges' error also passes into the formation energies of charged states, and of those with a shallow or localised carrier."]}, "run_times": {"this_property": ["Our DFT code, r²SCAN single point, 2 runs (20 atoms): 14 s (24 k-points) and 35 s (72 k-points) on 4 vCPUs (AMD EPYC).", "Our DFT code, r²SCAN single point with band energies, 2 runs (20 atoms, 24 k-points): 12 s (bands at 24 k-points) and 25 s (bands at 35 k-points) on 16 vCPUs (AMD EPYC).", "Our DFT code, HSE06 single point (20 atoms, 32 k-points): 1.7 min on 32 vCPUs (Intel Xeon).", "Our DFT code, r²SCAN single point with band energies (20 atoms, 45 k-points, bands at 4 k-points): 16 s on 4 vCPUs (AMD EPYC).", "Our DFT code, r²SCAN DFPT Γ-point phonons, permittivity and Born charges with their ground state (20 atoms, 24 k-points, further k-points of its own for the field's response): 68 s on 16 vCPUs (AMD EPYC).", "pydefect, finite-size charge corrections, 33 runs: 2 to 5 s each on 4 vCPUs, summing to 1.7 min.", "Its runs, timed or not, include those on the perfect crystal, and any on an element, but not those behind its hull of competing phases."]}}